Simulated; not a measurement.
{"material": "ZrO2 with Al on 6.25% of the cation sites and compensating vacancies on 1.56% of the O sites, as a (001) film at +1% biaxial strain", "wanted": "its permittivity, stiffness and piezoelectric constants", "series": ["Fluorite oxides with 2 Al on cation sites and 1 anion vacancy, in a cell of 32 formula units, as a (001) film at +1% strain: the host changes", "ZrO2 with 2 Al on cation sites and 1 anion vacancy, in a cell of 32 formula units, as a (001) film: the strain changes", "ZrO2 with 2 X on cation sites and 1 anion vacancy, in a cell of 32 formula units, as a (001) film at +1% strain: the element X changes"], "method": "Plane-wave PAW DFT in our DFT code, at 0 K, in a neutral periodic cell of 32 formula units, Zr30Al2O63, with a smooth cutoff centred at 570 eV (510 in HSE06). Structures were searched with the learned potential PET-MAD, and relaxed on the forces of r²SCAN+rVV10. The cations are in one fixed quasi-random arrangement. Vacancies and guest anions are on the lowest sites that a search of each stress-free phase found. The search for the tetragonal phase leans against forms in which Hf and Zr lose their eighth bond, so such a form can lie lower. The film is a bulk cell with no surfaces, whose plane is held at this strain from the same composition's stress-free polar phase (positive is tensile). It can stretch and shear out of that plane. The other phases are clamped to that plane, each in the lowest of the orientations that fit it best. One that wasn't found may last in an orientation that fits less well. Values in r²SCAN, PBEsol and LDA are each relaxed again in that functional, on its own lattice. Gaps are between the last filled and the first empty level on four k-points that include Γ, after a search for lower electronic states, and HSE06's are on the r²SCAN+rVV10 structures. Optical permittivities and Born charges are by perturbation theory, on k-points that our DFT code refines. The ions' harmonic response, the stiffness and the Berry phases are by finite differences on the k-point (¼, ¼, ¼).", "definitions": "Permittivities are relative and at fixed strain, stiffnesses are at fixed field, and piezoelectric constants are the proper ones. All are those of one domain, with no part from moving walls, hopping defects or a change of phase. Axes 1, 2 and 3 are x, y and z, which lie along or near each cell's a, b and c. In the polar phase a is the long axis, and c points along the polarisation as counted from the fluorite structure. The tetragonal phase has a cell like the fluorite's, and its fourfold axis is that of its largest shift, which is usually a. d33f is along the normal of the film, with the plane across it clamped. A mean is a third of the trace. Stiffnesses are the slopes of the stress in the strained state, and C13 is that of σ3. The effective polar frequency is that at which one vibration with all the Born charges' strength would give the ions' part of the permittivity. The shifts are means along axis 3, for a field or a strain along it, and linearity is tested only there. Coordinations are Hoppe's effective ones.", "known_errors": ["Mean errors of r²SCAN+rVV10 against measurements at room temperature, with marks that were set beforehand: monoclinic and polar fluorites' static permittivity, 17% on 4 values (mark 25%); bulk yttria-stabilised zirconia's static permittivity, 21% on 4 values (mark 20%) and 44% on 1 change with doping, which misses; doped tetragonal and cubic films' static permittivity, 41% on 6 values (mark 25%), which misses; yttria-stabilised zirconia's optical permittivity, 9% on 1 value (mark 10%).", "For HfO2 and its alloys alone, the sizes were off by these amounts: static permittivity −31 to +145% (8 values).", "For ZrO2 and its alloys alone, the sizes were off by these amounts: static permittivity −11 to +27% (6 values); optical permittivity +9% (1 value).", "Laboratories differ by up to about half on these permittivities. Stiffnesses, piezoelectric constants, strained films and uncompensated vacancies weren't checked against measurements.", "Against denser k-meshes, in one or two doped cells, the semilocal permittivities, stiffnesses and e33 moved by 0.2% at most, and the shears' e by under 2%, but the one k-point splits tetragonal HfO2's two equal principal values by up to 6%.", "In 16 polar cells VASP, along our DFT code's patterns of shifts, differed on average by 2.9% in the ions' part of ε33, 3.7% in e33 and 0.6% in C33.", "In 3 doped hafnias, the standard deviation between two or three quasi-random arrangements was 0 to 2% in the monoclinic phase's mean static permittivity, 1 to 5% in the polar one's, 18 to 39% in the tetragonal one's and 7 to 43% in e33.", "In 5 doped zirconias, the standard deviation between two or three quasi-random arrangements was 0 to 1% in the monoclinic phase's mean static permittivity, 1 to 10% in the polar one's, 2 to 7% in the tetragonal one's and 3 to 32% in e33."], "doubts": ["Some of these results are doubtful; see the notes after them."], "phases": {"polar orthorhombic (Pca2₁)": {"mean_static_permittivity": {"r²SCAN+rVV10": 29.3, "r²SCAN": 29.9, "PBEsol": 30.7, "LDA": 30.2}, "static_permittivity_normal_to_the_film": {"r²SCAN+rVV10": 36.4, "r²SCAN": 36.1, "PBEsol": 37.3, "LDA": 39.4}, "static_permittivity_11_22_33": {"r²SCAN+rVV10": [21.2, 30.4, 36.4], "r²SCAN": [21.6, 32.0, 36.1], "PBEsol": [22.6, 32.0, 37.3], "LDA": [21.7, 29.5, 39.4]}, "mean_optical_permittivity": {"r²SCAN+rVV10": 4.93, "r²SCAN": 4.9, "PBEsol": 5.38, "LDA": 5.37}, "e33_C_per_m2": {"r²SCAN+rVV10": -1.41, "r²SCAN": -1.25, "PBEsol": -1.41, "LDA": -1.93}, "e31_C_per_m2": {"r²SCAN+rVV10": -1.4, "r²SCAN": -1.7, "PBEsol": -1.37, "LDA": -1.21}, "e32_C_per_m2": {"r²SCAN+rVV10": -1.79, "r²SCAN": -1.7, "PBEsol": -1.79, "LDA": -2.01}, "e15_C_per_m2": {"r²SCAN+rVV10": -0.2, "r²SCAN": -0.28, "PBEsol": -0.24, "LDA": -0.23}, "e24_C_per_m2": {"r²SCAN+rVV10": 1.03, "r²SCAN": 1.01, "PBEsol": 1.08, "LDA": 1.08}, "d33f_pm_per_V": {"r²SCAN+rVV10": -3.84, "r²SCAN": -3.38, "PBEsol": -4.07, "LDA": -6.48}, "C11_C22_C33_GPa": {"r²SCAN+rVV10": [277, 369, 376], "r²SCAN": [251, 364, 373], "PBEsol": [272, 353, 361], "LDA": [303, 373, 372]}, "C23_C13_C12_GPa": {"r²SCAN+rVV10": [126, 91, 101], "r²SCAN": [125, 81, 90], "PBEsol": [122, 91, 100], "LDA": [127, 102, 115]}, "C44_C55_C66_GPa": {"r²SCAN+rVV10": [68, 47, 82], "r²SCAN": [67, 40, 75], "PBEsol": [62, 44, 78], "LDA": [63, 43, 88]}, "gap_eV": {"r²SCAN+rVV10": 3.99, "r²SCAN": 4.01, "PBEsol": 3.55, "LDA": 3.56, "HSE06": 5.1}, "lattice_constants_A": {"r²SCAN+rVV10": [5.309, 5.094, 5.04], "r²SCAN": [5.329, 5.105, 5.053], "PBEsol": [5.293, 5.084, 5.029], "LDA": [5.242, 5.05, 4.987]}, "what_explains_them_in_r²SCAN+rVV10": {"angles_deg": [90.4, 90.1, 90.0], "volume_per_cation_site_A3": 34.08, "density_g_per_cm3": 5.784, "by_element": {"Al": {"coordination": 4.9, "bond_A": 1.893, "bader_charge_e": 2.59, "mean_born_charge_e": 3.36, "shift_against_O_pm_per_MV_per_cm": 1.03, "shift_against_O_pm_per_percent_of_strain": -1.02}, "Zr": {"coordination": 6.4, "bond_A": 2.141, "bader_charge_e": 2.69, "mean_born_charge_e": 5.32, "shift_against_O_pm_per_MV_per_cm": 1.42, "shift_against_O_pm_per_percent_of_strain": -1.02}, "O": {"coordination": 3.2, "bond_A": 2.121, "bader_charge_e": -1.36, "mean_born_charge_e": -2.64}}, "mean_stress_in_the_plane_GPa": 3.9, "anions'_mean_polar_shift_A": 0.213, "vacancies'_and_guest_anions'_sites": [{"what": "anion vacancy", "bonded_sites": ["Al", "Zr", "Zr"], "nearest_dopant_A": 2.2}], "effective_polar_frequency_per_cm": 272, "ions'_part_of_the_permittivity_33": {"linear": 31.5, "between fields of ±1 MV/cm": 31.7}, "with_the_ions_clamped": {"e33_C_per_m2": 0.53, "C33_GPa": 424}, "ions'_part_of_e33_C_per_m2": {"linear": -1.93, "between strains of ±0.5%": -1.94}}}, "tetragonal (P4₂/nmc)": {"orientation": "It has its fourfold axis in the film's plane.", "mean_static_permittivity": {"r²SCAN+rVV10": 30.6, "r²SCAN": 18.1, "LDA": 33.0}, "static_permittivity_normal_to_the_film": {"r²SCAN+rVV10": 36.9, "r²SCAN": 20.0, "LDA": 38.8}, "static_permittivity's_principal_values": {"r²SCAN+rVV10": [18.8, 35.4, 37.5], "r²SCAN": [14.7, 19.0, 20.5], "LDA": [20.1, 36.7, 42.2]}, "mean_optical_permittivity": {"r²SCAN+rVV10": 4.89, "r²SCAN": 4.7, "LDA": 5.33}, "gap_eV": {"r²SCAN+rVV10": 4.17, "r²SCAN": 4.29, "LDA": 3.77, "HSE06": 5.29}, "lattice_constants_A": {"r²SCAN+rVV10": [5.309, 5.094, 5.051], "r²SCAN": [5.329, 5.105, 5.153], "LDA": [5.242, 5.05, 4.996]}, "share_of_Hf_and_Zr_with_eight_bonds_of_those_that_vacancies_allow": {"r²SCAN+rVV10": 0.42, "r²SCAN": 0.0, "LDA": 0.57}, "no_value": {"PBEsol": "It distorted past our own limits for counting it as that phase. It ended 0.42 Å rms from the pure tetragonal phase, with 6 atoms over 0.7 Å from its sites, and 29% of the way to the antipolar phase."}, "what_explains_them_in_r²SCAN+rVV10": {"angles_deg": [89.6, 86.2, 90.0], "volume_per_cation_site_A3": 34.08, "density_g_per_cm3": 5.785, "by_element": {"Al": {"coordination": 4.0, "bond_A": 1.808, "bader_charge_e": 2.59, "mean_born_charge_e": 3.27, "shift_against_O_pm_per_MV_per_cm": 0.88}, "Zr": {"coordination": 6.2, "bond_A": 2.135, "bader_charge_e": 2.69, "mean_born_charge_e": 5.29, "shift_against_O_pm_per_MV_per_cm": 1.38}, "O": {"coordination": 3.0, "bond_A": 2.111, "bader_charge_e": -1.36, "mean_born_charge_e": -2.62}}, "mean_stress_in_the_plane_GPa": 3.1, "anions'_mean_tetragonal_shift_along_a_b_c_A": [0.33, 0.0, 0.03], "vacancies'_and_guest_anions'_sites": [{"what": "anion vacancy", "bonded_sites": ["Al", "Zr", "Zr", "Zr"], "nearest_dopant_A": 2.4}], "effective_polar_frequency_per_cm": 263, "ions'_part_of_the_permittivity_33": {"linear": 31.9, "between fields of ±1 MV/cm": 32.1}}}, "monoclinic (P2₁/c)": {"orientation": "It has its long axis (when stress-free) in the film's plane and its twofold axis in the film's plane.", "mean_static_permittivity": {"r²SCAN+rVV10": 18.8, "r²SCAN": 19.1, "PBEsol": 19.6, "LDA": 18.6}, "static_permittivity_normal_to_the_film": {"r²SCAN+rVV10": 21.6, "r²SCAN": 22.0, "PBEsol": 22.6, "LDA": 21.4}, "static_permittivity's_principal_values": {"r²SCAN+rVV10": [15.8, 18.8, 21.8], "r²SCAN": [16.1, 19.1, 22.2], "PBEsol": [16.5, 19.5, 22.7], "LDA": [15.7, 18.6, 21.4]}, "mean_optical_permittivity": {"r²SCAN+rVV10": 4.74, "r²SCAN": 4.72, "PBEsol": 5.16, "LDA": 5.15}, "gap_eV": {"r²SCAN+rVV10": 4.2, "r²SCAN": 4.23, "PBEsol": 3.65, "LDA": 3.61, "HSE06": 5.3}, "lattice_constants_A": {"r²SCAN+rVV10": [5.309, 5.094, 5.174], "r²SCAN": [5.329, 5.105, 5.186], "PBEsol": [5.293, 5.084, 5.169], "LDA": [5.242, 5.05, 5.131]}, "what_explains_them_in_r²SCAN+rVV10": {"angles_deg": [90.1, 99.3, 90.0], "volume_per_cation_site_A3": 34.52, "density_g_per_cm3": 5.71, "by_element": {"Al": {"coordination": 5.2, "bond_A": 1.913, "bader_charge_e": 2.59, "mean_born_charge_e": 3.34, "shift_against_O_pm_per_MV_per_cm": 0.48}, "Zr": {"coordination": 6.5, "bond_A": 2.127, "bader_charge_e": 2.68, "mean_born_charge_e": 5.25, "shift_against_O_pm_per_MV_per_cm": 0.65}, "O": {"coordination": 3.3, "bond_A": 2.112, "bader_charge_e": -1.36, "mean_born_charge_e": -2.6}}, "mean_stress_in_the_plane_GPa": -3.1, "vacancies'_and_guest_anions'_sites": [{"what": "anion vacancy", "bonded_sites": ["Al", "Zr", "Zr"], "nearest_dopant_A": 2.1}], "effective_polar_frequency_per_cm": 356, "ions'_part_of_the_permittivity_33": {"linear": 16.8, "between fields of ±1 MV/cm": 16.8}}}}, "changes": {"from": "ZrO2 with Al on 6.25% of the cation sites and compensating vacancies on 1.56% of the O sites, as a (001) film at 0% biaxial strain", "the polar phase's static permittivity normal to the film": {"r²SCAN+rVV10": -1.7, "r²SCAN": -1.5, "PBEsol": -3.3, "LDA": 3.5, "methods_agree_on_the_sign": "no"}, "the polar phase's e33, in C/m²": {"r²SCAN+rVV10": -0.07, "r²SCAN": -0.24, "PBEsol": -0.01, "LDA": -0.43, "methods_agree_on_the_sign": "too close to tell"}, "the polar phase's d33 with its plane clamped, in pm/V": {"r²SCAN+rVV10": -0.05, "r²SCAN": -0.67, "PBEsol": 0.49, "LDA": -2.33, "methods_agree_on_the_sign": "no"}, "the tetragonal phase's static permittivity normal to the film, with its fourfold axis in the film's plane": {"r²SCAN+rVV10": -15.4, "r²SCAN": -29.5, "LDA": -6.9, "methods_agree_on_the_sign": "yes", "note": "In at least one method the other case's tetragonal cell is far from its pure phase."}}, "r²SCAN+rVV10_structure_of_the_polar_phase": {"cell_A": [[10.618, 0.0, 0.0], [0.0, 10.188, 0.0], [-0.016, -0.078, 10.08]], "fractional_positions": {"Al": "0.9997 0.0021 0.9938; 0.7814 0.5048 0.7305", "Zr": "0.9869 0.9950 0.4997; 0.0108 0.7631 0.7574; 0.0147 0.7674 0.2407; 0.9765 0.4926 0.9942; 0.9898 0.4989 0.4974; 0.0004 0.2502 0.7496; 0.0170 0.2541 0.2506; 0.7642 0.9902 0.7575; 0.7590 0.9885 0.2543; 0.7323 0.7378 0.9791; 0.7367 0.7575 0.5016; 0.7672 0.4916 0.2549; 0.7278 0.2721 0.9849; 0.7409 0.2671 0.5135; 0.4942 0.9908 0.0017; 0.4873 0.9924 0.5039; 0.5098 0.7484 0.7471; 0.5187 0.7526 0.2486; 0.4755 0.4877 0.0053; 0.4873 0.4931 0.5047; 0.5070 0.2538 0.7485; 0.5235 0.2563 0.2574; 0.2629 0.9921 0.7567; 0.2706 0.9934 0.2510; 0.2375 0.7547 0.0012; 0.2334 0.7593 0.5015; 0.2566 0.4937 0.7505; 0.2636 0.4892 0.2556; 0.2291 0.2512 0.0020; 0.2375 0.2583 0.5042", "O": "0.8578 0.8537 0.8717; 0.8875 0.8652 0.6225; 0.8607 0.8569 0.3691; 0.9087 0.9174 0.1213; 0.9224 0.5987 0.8227; 0.8184 0.5966 0.5750; 0.9334 0.5969 0.3214; 0.8182 0.5941 0.0817; 0.8368 0.3802 0.8620; 0.8924 0.3716 0.6253; 0.8664 0.3602 0.3749; 0.8830 0.3425 0.1153; 0.9125 0.1079 0.8763; 0.8343 0.1130 0.6079; 0.9250 0.0986 0.3324; 0.6079 0.8789 0.8715; 0.6393 0.8967 0.6235; 0.6143 0.8932 0.3715; 0.6545 0.8768 0.1199; 0.6777 0.6353 0.8122; 0.5652 0.6647 0.5663; 0.6819 0.6541 0.3263; 0.5655 0.6514 0.0703; 0.5864 0.3684 0.8910; 0.6471 0.4012 0.6421; 0.6171 0.3912 0.3839; 0.6354 0.3918 0.1303; 0.6686 0.1447 0.8343; 0.5746 0.1607 0.5773; 0.6868 0.1555 0.3394; 0.6067 0.1343 0.0963; 0.3595 0.8577 0.8767; 0.3866 0.8602 0.6269; 0.3644 0.8583 0.3763; 0.4021 0.8613 0.1250; 0.4238 0.5920 0.8284; 0.3191 0.5958 0.5768; 0.4326 0.5896 0.3238; 0.3125 0.5900 0.0800; 0.3438 0.3609 0.8769; 0.3874 0.3628 0.6282; 0.3668 0.3573 0.3798; 0.3874 0.3503 0.1292; 0.4266 0.0948 0.8346; 0.3255 0.0983 0.5842; 0.4354 0.0946 0.3301; 0.3294 0.0946 0.0778; 0.1042 0.9016 0.8890; 0.1369 0.8941 0.6308; 0.1114 0.8936 0.3785; 0.1583 0.8749 0.1371; 0.1748 0.6598 0.8258; 0.0686 0.6606 0.5792; 0.1781 0.6555 0.3272; 0.0600 0.6599 0.0679; 0.0944 0.3851 0.8726; 0.1372 0.3913 0.6242; 0.1161 0.3904 0.3750; 0.1343 0.3879 0.1241; 0.1709 0.1543 0.8260; 0.0721 0.1552 0.5797; 0.1820 0.1550 0.3303; 0.0715 0.1384 0.0835"}}, "notes_on_the_results": {"doubts": ["In r²SCAN the polar cell lies 25% of the way from the pure phase to the tetragonal phase, so its piezoelectric constants can be far from an undistorted one's.", "In every method the tetragonal cell has distorted with the cell's own period, and only 0 to 57% of the Hf and Zr that could have eight bonds keep them. That can halve its permittivity.", "The methods disagree widely on the tetragonal phase's mean static permittivity: from 18.1 to 33.0."]}, "run_times": ["one phase's search with PET-MAD, and its r²SCAN+rVV10 relaxations in our DFT code, 6 runs (95 atoms): 612 to 2,609 s each on 4 vCPUs (AMD EPYC).", "one phase's r²SCAN+rVV10 relaxations in our DFT code as a clamped film, with starts and steps from PET-MAD, 3 runs (95 atoms): 339 to 634 s each on 8 vCPUs (AMD EPYC, AMD EPYC 9755, Intel Xeon).", "r²SCAN+rVV10 relaxations and responses to fields and strains, for 3 phases, in our DFT code (95 atoms): 3,252 s on 16 vCPUs (Intel Xeon).", "the phases relaxed again in r²SCAN, in our DFT code, with steps from PET-MAD (95 atoms): 335 s on 8 vCPUs (Intel Xeon).", "r²SCAN relaxations and responses to fields and strains, for 3 phases, in our DFT code (95 atoms): 1,203 s on 16 vCPUs (Intel Xeon).", "the phases relaxed again in PBEsol, in our DFT code, with steps from PET-MAD (95 atoms): 186 s on 8 vCPUs (AMD EPYC).", "PBEsol relaxations and responses to fields and strains, for 2 phases, in our DFT code (95 atoms): 928 s on 16 vCPUs (AMD EPYC).", "the phases relaxed again in LDA, in our DFT code, with steps from PET-MAD (95 atoms): 154 s on 8 vCPUs (AMD EPYC).", "LDA relaxations and responses to fields and strains, for 3 phases, in our DFT code (95 atoms): 1,826 s on 16 vCPUs (AMD EPYC).", "HSE06 single points in our DFT code, with a search for lower electronic states (95 atoms): 531 s on 16 vCPUs (AMD EPYC)."]}